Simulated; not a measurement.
{"material": "amorphous SiO₂/largely crystalline HfO₂ with an oxide layer of 75% Na and 25% Dy", "family": "dipole layers between amorphous silica and largely crystalline hafnia", "design": {"dopant": "Na", "codopant": "Dy", "share": 25}, "added_cations_1e14_per_cm2": {"Dy": 1.81, "Na": 5.44}, "method": "Learned potentials made this structure. NEP89 quenched the two films, and PET-MAD relaxed them, and then, with every mass set to 25 u, melted the middle of the stack at 5000 K, held it at 3200 K for 4.5 ps, cooled it to 1400 K in 9 ps and then to 100 K, and relaxed it. r²SCAN in our DFT code at 500 eV (PAW, Γ point, dipole correction) then relaxed it for up to 12 steps, towards 0.12 eV/Å. Atoms tagged 0 stayed where the potentials put them, and those tagged 2 moved as one body. The undoped stacks' and crystalline oxides' values were calculated beforehand in our DFT code, with the same PAW files. A threshold shift is the vacuum step of a blank, which is the same stack with a layer of HfO₂, less this stack's. The learned potential is poor for open 4f shells, so it melted Y in place of Dy, and only the DFT relaxation tells the two apart. There Dy is trivalent, with its 4f electrons held in the core, so their levels are left out of the gap.", "check_against_measurements": "This method missed its check: for six elements, differences between mean shifts were 0.32 V off, where 0.25 was allowed and predicting no change gives 0.44. That supports a large change's direction, and not its size. The other quantities are unchecked. Measured with Dy alone, in other stacks: about −0.25 V from a 1 nm cap, of which an unknown share reached the interface (Van Elshocht et al., Journal of Vacuum Science and Technology B 27, 209, 2009). No measured shift was compared for Na.", "limits": "There is no silicon channel, gate metal or fixed charge, and the layer was put at the interface by hand. The potentials have no explicit long-range electrostatics. PET-MAD's energies favour large dipoles more than r²SCAN's do, so it probably exaggerates differences between layers. The slab's free faces can set its gap. The melt's height is fixed by an assumed volume for each oxide, which the added thickness mostly repeats.", "note": "This is one small glass. Its step scatters from glass to glass by 0.6 to 1.2 V, depending on the layer, so only the mean of many is a prediction. A state's shares are as our DFT code divides it among the atoms, and another division would give other shares.", "caution": "Some of these results are doubtful; see the notes after them.", "zero_of_the_shifts": "The blank only adds HfO₂ to HfO₂, which should shift nothing, yet its vacuum step lies 0.26 ± 0.05 V from that of the stack with no layer, for an unknown cause. So the zero of these shifts is unsure by about that much, and those from the blank were mostly more negative than the measured ones.", "threshold_shift_of_all_cells_V": {"mean": -1.34, "standard_error": 0.082, "cells": 127, "mean_from_the_stack_with_no_layer": -1.087}, "r2SCAN": {"vacuum_step_hafnia_less_silica_eV": -0.209, "slab_gap_eV": 3.726, "highest_filled_state_shares": {"Si": 0.0, "O": 0.95, "Hf": 0.04, "Na": 0.01, "Dy": 0.0}, "lowest_empty_state_shares": {"Si": 0.4, "O": 0.56, "Hf": 0.0, "Na": 0.01, "Dy": 0.02}, "threshold_shift_V": -1.184, "largest_force_left_eV_per_angstrom": 0.076, "dopants": {"Dy": {"effective_coordination_number": 4.64, "oxygen_bond_angstrom": 2.222, "share_of_its_oxygens_on_Si": 0.62, "share_of_its_oxygens_on_Hf": 0.38}, "Na": {"effective_coordination_number": 4.16, "oxygen_bond_angstrom": 2.348, "share_of_its_oxygens_on_Si": 0.32, "share_of_its_oxygens_on_Hf": 0.82}}, "Si_O_Si_bridges": 42, "oxygens_on_one_Si": 11, "O_O_bonds": 0}, "structure_from_the_learned_potentials": {"cell_angstrom": [10.5, 10.5, 28.0], "elements": "Si O O O O O O O O O Si Si O Si O O O O O Si O O Si Si Si O O Si O O O O O Si Si Si Si O O O Si O Si O O Si O Si O O O O O O O Si Si O O Si O Si Si O O Si O O O O O Si Hf Hf O Hf Hf O O O Hf O Hf O O O O O O O O O O O Hf Hf O O O O O O O O O O O Hf O O O Hf O Hf Hf O Hf O O Hf O Hf Hf O O Hf O O Hf O O Hf Hf O Hf O O O Hf O Hf O O Hf Na O O Dy Na Na O O Na Na O O Na Dy", "tags": "01001000000011111010000110011010001111010101011010101011001001100001111011121212221222222221112211222112122112121211121212221112211121211112122111111111111111", "positions_angstrom": [[1.001, 0.464, 6.21], [0.714, 9.584, 10.199], [0.733, 9.462, 5.584], [10.414, 1.648, 5.869], [2.473, 8.128, 11.674], [9.079, 9.995, 8.548], [3.467, 5.588, 7.423], [7.79, 6.24, 5.222], [2.524, 7.428, 5.597], [0.857, 7.606, 7.535], [3.625, 1.691, 6.674], [9.263, 5.832, 5.805], [6.685, 1.274, 14.8], [3.712, 7.439, 12.469], [7.695, 10.042, 13.12], [0.65, 2.176, 17.941], [8.428, 6.334, 11.578], [1.061, 4.887, 7.772], [1.078, 10.024, 12.87], [0.24, 6.236, 8.165], [2.949, 3.075, 7.161], [9.174, 3.035, 7.902], [0.988, 7.881, 5.933], [1.27, 4.473, 13.015], [3.601, 4.596, 11.093], [4.939, 6.402, 5.274], [7.831, 2.153, 5.844], [10.03, 2.501, 14.313], [0.016, 6.397, 9.744], [4.55, 7.909, 7.355], [4.747, 1.477, 10.304], [6.599, 3.22, 7.902], [0.977, 0.293, 7.816], [2.572, 4.368, 8.035], [7.463, 1.086, 13.389], [10.497, 0.171, 9.143], [10.005, 6.379, 11.273], [7.173, 9.061, 10.427], [10.41, 6.859, 5.213], [5.128, 8.268, 12.088], [3.802, 6.824, 6.39], [8.864, 1.94, 13.327], [9.294, 2.764, 6.278], [7.869, 3.904, 10.303], [5.089, 1.95, 6.006], [5.631, 8.474, 10.572], [3.044, 4.323, 9.594], [7.906, 3.385, 8.879], [0.769, 2.938, 13.334], [3.947, 0.714, 7.908], [4.24, 1.848, 13.007], [9.305, 6.053, 7.429], [10.144, 1.516, 9.849], [6.349, 5.993, 7.384], [2.524, 4.013, 12.096], [5.112, 2.13, 11.723], [7.565, 9.588, 8.878], [6.233, 4.165, 5.448], [10.379, 7.821, 12.01], [6.339, 5.727, 5.778], [6.504, 0.295, 8.652], [4.937, 0.39, 9.123], [1.079, 8.992, 11.677], [2.498, 0.951, 5.763], [7.126, 8.416, 7.859], [6.422, 2.822, 6.315], [9.533, 4.225, 5.553], [0.164, 5.112, 12.006], [5.663, 7.107, 9.677], [6.673, 1.9, 12.147], [4.606, 9.463, 9.802], [5.906, 7.376, 8.09], [1.975, 3.517, 18.609], [8.564, 5.936, 18.818], [8.804, 2.159, 17.048], [8.67, 7.165, 22.359], [6.929, 1.128, 16.94], [1.667, 8.419, 20.774], [6.699, 6.396, 13.541], [1.67, 0.444, 20.969], [3.419, 9.831, 21.258], [5.169, 8.419, 20.776], [8.733, 8.279, 17.051], [10.422, 6.015, 22.782], [3.419, 3.208, 22.729], [8.67, 5.692, 20.972], [10.419, 8.455, 22.731], [5.168, 3.168, 20.773], [6.915, 3.207, 22.728], [6.919, 8.457, 22.734], [3.421, 0.768, 22.783], [5.513, 10.164, 17.05], [3.643, 4.586, 19.117], [1.546, 5.517, 14.18], [3.42, 4.58, 21.258], [10.419, 9.83, 21.26], [5.09, 6.165, 16.155], [5.812, 2.98, 16.725], [10.42, 3.206, 22.727], [6.918, 0.768, 22.787], [1.67, 3.17, 20.773], [8.37, 10.218, 17.238], [2.424, 7.337, 16.958], [3.42, 6.017, 22.785], [1.542, 4.516, 16.918], [8.668, 8.419, 20.776], [5.171, 0.444, 20.968], [1.451, 8.584, 18.26], [7.975, 7.51, 15.364], [5.168, 5.694, 20.969], [9.62, 3.882, 14.996], [6.919, 9.83, 21.262], [0.138, 1.334, 15.222], [1.671, 7.164, 22.356], [5.374, 3.31, 18.675], [10.263, 4.511, 19.022], [3.701, 0.375, 17.54], [8.668, 0.443, 20.973], [3.215, 9.491, 19.026], [5.17, 1.915, 22.356], [8.403, 5.146, 16.944], [8.669, 1.915, 22.358], [5.169, 7.165, 22.358], [6.918, 6.018, 22.782], [3.662, 4.098, 15.059], [4.872, 2.632, 14.89], [3.753, 1.215, 15.682], [10.42, 0.767, 22.783], [1.67, 1.916, 22.356], [0.055, 9.989, 18.97], [10.475, 8.964, 16.363], [2.95, 5.841, 15.648], [6.918, 4.581, 21.258], [6.863, 4.651, 19.171], [10.42, 4.58, 21.257], [6.513, 1.665, 18.817], [10.047, 7.249, 18.295], [1.9, 10.213, 16.972], [10.396, 0.456, 17.063], [1.672, 5.694, 20.966], [9.976, 3.806, 16.973], [3.415, 8.458, 22.728], [8.668, 3.169, 20.774], [6.816, 5.625, 15.449], [5.198, 8.468, 15.483], [3.535, 2.153, 18.442], [5.033, 3.777, 11.351], [8.135, 7.981, 13.171], [8.854, 1.748, 19.23], [0.109, 1.322, 11.856], [3.976, 6.066, 11.608], [7.354, 7.378, 18.256], [5.078, 7.148, 18.794], [1.603, 8.775, 14.875], [3.534, 7.361, 14.064], [6.519, 3.988, 14.278], [2.231, 1.137, 14.008], [7.028, 4.675, 12.264]]}, "structure_after_r2SCAN": {"cell_angstrom": [10.5, 10.5, 28.0], "elements": "Si O O O O O O O O O Si Si O Si O O O O O Si O O Si Si Si O O Si O O O O O Si Si Si Si O O O Si O Si O O Si O Si O O O O O O O Si Si O O Si O Si Si O O Si O O O O O Si Hf Hf O Hf Hf O O O Hf O Hf O O O O O O O O O O O Hf Hf O O O O O O O O O O O Hf O O O Hf O Hf Hf O Hf O O Hf O Hf Hf O O Hf O O Hf O O Hf Hf O Hf O O O Hf O Hf O O Hf Na O O Dy Na Na O O Na Na O O Na Dy", "tags": "01001000000011111010000110011010001111010101011010101011001001100001111011121212221222222221112211222112122112121211121212221112211121211112122111111111111111", "positions_angstrom": [[1.001, 0.464, 6.21], [0.693, 9.592, 10.177], [0.733, 9.462, 5.584], [10.414, 1.648, 5.869], [2.426, 8.093, 11.58], [9.079, 9.995, 8.548], [3.467, 5.588, 7.423], [7.79, 6.24, 5.222], [2.524, 7.428, 5.597], [0.857, 7.606, 7.535], [3.625, 1.691, 6.674], [9.263, 5.832, 5.805], [6.593, 1.355, 14.725], [3.665, 7.467, 12.427], [7.64, 10.077, 13.096], [0.558, 2.256, 17.822], [8.355, 6.392, 11.529], [1.061, 4.887, 7.772], [1.079, 10.019, 12.83], [0.24, 6.236, 8.165], [2.949, 3.075, 7.161], [9.174, 3.035, 7.902], [0.988, 7.881, 5.933], [1.175, 4.52, 12.976], [3.562, 4.63, 11.088], [4.939, 6.402, 5.274], [7.831, 2.153, 5.844], [9.943, 2.552, 14.23], [-0.007, 6.428, 9.731], [4.55, 7.909, 7.355], [4.697, 1.489, 10.261], [6.599, 3.22, 7.902], [0.977, 0.293, 7.816], [2.572, 4.368, 8.035], [7.39, 1.126, 13.333], [10.487, 0.178, 9.134], [9.931, 6.408, 11.243], [7.156, 9.07, 10.422], [10.41, 6.859, 5.213], [5.06, 8.326, 12.062], [3.802, 6.824, 6.39], [8.787, 1.983, 13.244], [9.294, 2.764, 6.278], [7.831, 3.937, 10.291], [5.089, 1.95, 6.006], [5.614, 8.487, 10.562], [3.021, 4.338, 9.589], [7.906, 3.385, 8.879], [0.702, 2.973, 13.27], [3.947, 0.714, 7.908], [4.158, 1.871, 12.943], [9.305, 6.053, 7.429], [10.117, 1.526, 9.823], [6.349, 5.993, 7.384], [2.459, 4.106, 12.083], [5.053, 2.144, 11.676], [7.565, 9.588, 8.878], [6.233, 4.165, 5.448], [10.335, 7.842, 11.978], [6.339, 5.727, 5.778], [6.504, 0.295, 8.652], [4.936, 0.389, 9.114], [1.052, 8.981, 11.645], [2.498, 0.951, 5.763], [7.126, 8.416, 7.859], [6.422, 2.822, 6.315], [9.533, 4.225, 5.553], [0.061, 5.121, 11.958], [5.666, 7.11, 9.677], [6.605, 1.894, 12.076], [4.595, 9.458, 9.767], [5.906, 7.376, 8.09], [1.845, 3.604, 18.542], [8.425, 5.982, 18.728], [8.702, 2.218, 16.964], [8.519, 7.262, 22.269], [6.813, 1.2, 16.871], [1.515, 8.516, 20.685], [6.602, 6.504, 13.489], [1.518, 0.541, 20.879], [3.268, 9.928, 21.168], [5.017, 8.516, 20.687], [8.641, 8.346, 16.994], [10.271, 6.112, 22.692], [3.268, 3.305, 22.64], [8.518, 5.789, 20.883], [10.268, 8.552, 22.641], [5.016, 3.265, 20.683], [6.764, 3.304, 22.639], [6.767, 8.554, 22.644], [3.269, 0.865, 22.693], [5.386, 10.249, 16.969], [3.507, 4.683, 19.011], [1.413, 5.594, 14.126], [3.268, 4.677, 21.168], [10.268, 9.926, 21.171], [4.989, 6.229, 16.09], [5.692, 3.062, 16.644], [10.268, 3.303, 22.638], [6.767, 0.864, 22.698], [1.518, 3.266, 20.683], [8.246, 10.28, 17.102], [2.32, 7.424, 16.884], [3.268, 6.114, 22.696], [1.44, 4.596, 16.822], [8.517, 8.516, 20.687], [5.02, 0.54, 20.879], [1.324, 8.662, 18.19], [7.945, 7.534, 15.304], [5.017, 5.791, 20.88], [9.533, 3.94, 14.899], [6.767, 9.927, 21.173], [0.034, 1.37, 15.124], [1.519, 7.261, 22.267], [5.237, 3.39, 18.595], [10.128, 4.576, 18.922], [3.573, 0.462, 17.476], [8.517, 0.54, 20.884], [3.084, 9.579, 18.951], [5.018, 2.012, 22.267], [8.285, 5.182, 16.853], [8.518, 2.012, 22.268], [5.017, 7.262, 22.269], [6.766, 6.115, 22.693], [3.567, 4.188, 14.922], [4.768, 2.709, 14.819], [3.638, 1.326, 15.626], [10.268, 0.864, 22.694], [1.519, 2.013, 22.266], [-0.091, 10.07, 18.877], [10.388, 9.019, 16.314], [2.818, 5.885, 15.604], [6.766, 4.678, 21.168], [6.71, 4.74, 19.08], [10.269, 4.677, 21.168], [6.396, 1.749, 18.736], [9.926, 7.307, 18.243], [1.785, 10.298, 16.894], [10.276, 0.531, 16.984], [1.52, 5.791, 20.876], [9.871, 3.87, 16.878], [3.264, 8.555, 22.638], [8.517, 3.266, 20.684], [6.715, 5.7, 15.386], [5.045, 8.528, 15.433], [3.404, 2.235, 18.383], [4.972, 3.785, 11.309], [8.112, 8.022, 13.161], [8.733, 1.848, 19.148], [0.052, 1.302, 11.837], [4.007, 6.086, 11.597], [7.233, 7.425, 18.136], [4.938, 7.237, 18.681], [1.541, 8.842, 14.859], [3.434, 7.414, 14.009], [6.424, 4.073, 14.191], [2.149, 1.18, 13.962], [6.884, 4.792, 12.198]]}, "notes_on_the_results": {"known_limit": "Where our DFT code holds a lanthanide's 4f shell in the core, it uses pslibrary's PAW files with an added f projector. That projector was set by agreement with VASP, so a repeat in VASP isn't wholly independent. "}, "run_times": ["melt and quench of 2 cells with the learned potential PET-MAD, 64 runs (158 atoms): 2,603 to 5,170 s each on 4 vCPUs (AMD EPYC, Intel Xeon).", "r²SCAN relaxation in our DFT code, 127 runs (158 atoms): 119 to 779 s each on 16 vCPUs (AMD EPYC, Intel Xeon).", "HSE06 single point in our DFT code, 4 runs (158 atoms): 431 to 1,361 s each on 16 vCPUs (AMD EPYC, Intel Xeon)."]}